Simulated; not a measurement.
{"formula": "HgAs2", "space_group": "P-3m1", "property": "phonon spectrum", "method": {"name": "harmonic phonons by finite displacements in r²SCAN+rVV10", "program": "The DFT code for the forces and phonopy 4.13 for the interpolation, with our own scripts for the force constants and sums", "known_error": "In our tests of r²SCAN on insulators without moments, the highest optical frequency at Γ, without any longitudinal shift, was typically 1.3% from the measured one (91 crystals) and the entropy at 298 K 1.2% (62), with nine in ten within about 6 and 4%, but one soft polar mode was 30% too low."}, "notes": ["The force constants are from frozen waves at 8 distinct wavevectors, on a superlattice that is at least 14 Å across. The softest waves were calculated again with more k-points.", "The band gap in r²SCAN+rVV10 is too small for Born charges, so the LO–TO splitting is left out near Γ, and the top of each band of modes may be too low. So may the highest frequency, and any gap between the bands may be too wide or not be real.", "The sums over the modes are given whether or not the crystal survives to each temperature, and leave out anharmonicity and thermal expansion.", "An instability between the calculated wavevectors could be missed, as could a weak one to a uniform strain.", "The Debye temperature is that of a Debye spectrum with the same mean frequency, and can lie far from the usual one, which rests on the sound waves.", "A negative frequency is an imaginary one.", "Wavevectors q are in the reciprocal axes of the conventional cell.", "The values leave out spin–orbit coupling.", "The remaining notes are on the crystal's structure and ground state.", "With spin–orbit coupling a gap in r²SCAN+rVV10 is usually too narrow, so it needn't be nearer the real one than the gap without."], "caution": "Some of these results are doubtful; see the notes after them.", "structure": {"cell": {"a": 3.551, "c": 7.384}, "sites": [["Hg", "1a", 0, 0, 0], ["As", "2d", "1/3", "2/3", 0.4067]], "relaxed_in": "r²SCAN+rVV10", "starting_structure": "a calculated one from the Alexandria database"}, "values": {"has_imaginary_modes": false, "highest_frequency_cm-1": 311, "optical_frequencies_at_gamma_cm-1": [16, 16, 44, 245, 245, 311], "frequencies_at_zone_boundary_cm-1": {"A": [10, 10, 14, 14, 29, 42, 245, 245, 311], "L": [13, 24, 30, 74, 78, 111, 230, 239, 272], "M": [15, 22, 32, 74, 84, 100, 230, 237, 273]}, "dispersion_cm-1": {"(ζ, 0, 0)": {"ζ = 0": [0, 0, 0, 16, 16, 44, 245, 245, 311], "ζ = 1/8*": [8, 11, 15, 39, 41, 65, 241, 245, 296], "ζ = 1/4": [13, 15, 28, 38, 65, 111, 232, 241, 273], "ζ = 3/8*": [15, 20, 32, 59, 74, 118, 229, 235, 271], "ζ = 1/2": [15, 22, 32, 74, 84, 100, 230, 237, 273]}, "(ζ, ζ, 0)": {"ζ = 0": [0, 0, 0, 16, 16, 44, 245, 245, 311], "ζ = 1/6*": [-1, 22, 29, 38, 88, 109, 229, 246, 261], "ζ = 1/4": [10, 23, 32, 63, 102, 119, 231, 240, 243], "ζ = 1/3*": [18, 18, 32, 86, 86, 134, 233, 233, 233], "ζ = 1/2": [15, 22, 32, 74, 84, 100, 230, 237, 273]}, "(0, 0, ζ)": {"ζ = 0": [0, 0, 0, 16, 16, 44, 245, 245, 311], "ζ = 1/8*": [4, 4, 10, 15, 15, 44, 245, 245, 311], "ζ = 1/4*": [7, 7, 15, 15, 19, 43, 245, 245, 311], "ζ = 3/8*": [9, 9, 15, 15, 26, 42, 245, 245, 311], "ζ = 1/2": [10, 10, 14, 14, 29, 42, 245, 245, 311]}}, "density_of_states": {"bin_width_cm-1": 20, "percent_of_modes": [16, 20, 5, 8, 7, 8, 2, 0, 0, 0, 0, 18, 8, 6, 1, 0]}, "mean_frequency_cm-1": 116, "mean_frequency_by_element_cm-1": {"Hg": 22, "As": 163}, "debye_temperature_of_the_mean_frequency_K": 222, "widest_gap_cm-1": 91, "branch_groups": [{"branches": 6, "range_cm-1": [0, 137], "kinetic_energy_percent": {"As": 50, "Hg": 50}}, {"branches": 3, "range_cm-1": [228, 311], "kinetic_energy_percent": {"As": 100}}], "zero_point_energy_meV_per_atom": 21.5, "vibrational_free_energy_meV_per_atom": {"50 K": 17, "100 K": 5, "200 K": -33, "298 K": -83, "600 K": -277, "1000 K": -595}, "vibrational_entropy_J_per_K_mol_atoms": {"50 K": 17.6, "100 K": 28.8, "200 K": 43.4, "298 K": 52.8, "600 K": 69.8, "1000 K": 82.5}, "isochoric_heat_capacity_J_per_K_mol_atoms": {"50 K": 13.8, "100 K": 18.8, "200 K": 22.8, "298 K": 23.9, "600 K": 24.7, "1000 K": 24.8}, "isochoric_specific_heat_at_298_K_J_per_g_K": 0.205, "mean_on_site_force_constant_N_per_m": {"Hg": 7, "As": 150}, "rms_displacement_along_one_axis_at_298_K_Å": null, "rms_displacement_along_one_axis_at_0_K_Å": null, "rms_displacement_by_axis_at_298_K_Å": null}, "ground_state": {"method": "r²SCAN+rVV10", "program": "dft", "energy_above_hull_meV_per_atom": 38, "magnetic_order": "none"}, "notes_on_the_results": {"notes": ["With so small a gap the electrons are smeared by 0.15 eV, as a metal's are, which can put some of them across it.", "No mode is imaginary at the wavevectors that were calculated. Between them the interpolation dips to 5i cm⁻¹ in a few modes, which is probably its own error. Calculated directly at q = (0, 1/4, 1/4), where it gave 4i, the lowest mode is 5 cm⁻¹.", "The zone's boundary is listed only where a wave doubles the cell. The softest mode there has 100% of its kinetic energy on Hg, and moves the atoms mostly perpendicular to c. Hg moves furthest.", "The displacements are unsettled and may be far off, and the sums at 50 to 200 K are less sure than the rest, since they rest on the longest waves, which the interpolation makes too soft.", "The dispersion's lines are in the reciprocal axes of the conventional cell, and run from Γ up to the wave that doubles the primitive cell. A point with * is interpolated, which is least sure for the lowest branches, and can make a real mode imaginary. Here the interpolation may well make the lowest modes too soft. Without the LO–TO splitting, its longitudinal modes may be too low at ζ = 0, and any interpolated point is less sure.", "The remaining notes are on the crystal's structure and ground state.", "In r²SCAN+rVV10, a gap as narrow as this crystal's is often half the real one, or less."]}, "run_times": {"this_property": ["r²SCAN+rVV10 single point, 3 runs (3 atoms): from 10 s (2,048 k-points) to 22 s (4,608 k-points) on 4 vCPUs (AMD EPYC), summing to 45 s.", "r²SCAN+rVV10 single point, 64 runs: from 22 s (3 atoms, 1,944 k-points) to 1.8 min (6 atoms, 2,304 k-points) on 16 vCPUs (AMD EPYC), summing to 59 min.", "phonopy, phonon spectrum and thermal properties from given force constants, 2 runs (3 atoms): 2 s each on 4 vCPUs (AMD EPYC).", "phonopy, phonon density of states from given force constants (3 atoms): 2 s on 4 vCPUs (AMD EPYC).", "phonopy, phonon dispersion from given force constants (3 atoms): 1 s on 4 vCPUs (AMD EPYC).", "Together these used 16 vCPU-hours."]}}